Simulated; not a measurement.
{"formula": "Rb2CaH2F2", "space_group": "I4/mmm", "property": "Bader charges", "method": {"name": "r²SCAN, with Bader's analysis of the density", "program": "our DFT code", "known_error": "In our tests on over 100 crystals, our DFT code's and VASP's mean charges of an element differed by 0.01 e in the median, and by about 0.3 e at most, in perchlorates, where our DFT code's match a calculation with all the electrons."}, "notes": ["A Bader charge is not an oxidation state: in a salt it's usually smaller, and in an alloy it also counts how the atoms share the space.", "Our own script averages the atoms' charges, and gives any maximum of the density on a bond between two like atoms of a non-metal or metalloid to those atoms.", "The remaining notes are on the crystal's structure and ground state.", "The gap in r²SCAN is typically 20 to 30% too narrow, by our tests."], "structure": {"cell": {"a": 4.395, "c": 14.26}, "sites": [["Rb", "4e", 0, 0, 0.349], ["Ca", "2a", 0, 0, 0], ["H", "4c", 0, 0.5, 0], ["F", "4e", 0, 0, 0.1571]], "relaxed_in": "r²SCAN", "starting_structure": "a calculated one, made by putting other elements into a structure from the Materials Project or the Crystallography Open Database and relaxing it with the learned potential PET-OMat"}, "values": {"mean_charges_e": {"Rb": 0.86, "Ca": 1.54, "H": -0.75, "F": -0.88}, "mean_basin_volumes_Å3": {"Rb": 27.8, "Ca": 12.9, "H": 14.3, "F": 19.2}}, "ground_state": {"method": "r²SCAN", "program": "our DFT code", "energy_above_hull_meV_per_atom": 34, "magnetic_order": "none"}, "run_times": {"this_property": ["Our DFT code, r²SCAN single point with Bader charges (7 atoms, 288 k-points): 8 s on 4 vCPUs (Intel Xeon)."]}}